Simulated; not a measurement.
{"material": "amorphous SiO₂/largely crystalline HfO₂ with an oxide layer of Pr, at 10.9×10¹⁴ cations/cm²", "family": "thinner and thicker dipole layers between amorphous silica and largely crystalline hafnia", "design": {"dopant": "Pr", "codopant": null, "share": 50, "cations": 12}, "added_cations_1e14_per_cm2": {"Pr": 10.88}, "method": "Learned potentials made this structure. NEP89 quenched the two films, and PET-MAD relaxed them, and then, with every mass set to 25 u, melted the middle of the stack at 5000 K, held it at 3200 K for 4.5 ps, cooled it to 1400 K in 9 ps and then to 100 K, and relaxed it. r²SCAN in our DFT code at 500 eV (PAW, Γ point, dipole correction) then relaxed it for up to 12 steps, towards 0.12 eV/Å. Atoms tagged 0 stayed where the potentials put them, and those tagged 2 moved as one body. The undoped stacks' and crystalline oxides' values were calculated beforehand in our DFT code, with the same PAW files. A threshold shift is the vacuum step of a blank, which is the same stack with a layer of HfO₂, less this stack's. The learned potential is poor for open 4f shells, so it melted La in place of Pr, and only the DFT relaxation tells the two apart. There Pr is trivalent, with its 4f electrons held in the core, so their levels are left out of the gap. The blank's layer has as many cations as this one. What HSE06 adds to the blank is taken from a blank with eight. No cell was tested for whether bonds still join the silica to the hafnia.", "check_against_measurements": "At this dose the method failed its check. With La, Al and Y, mean shifts from the blank were 0.37 V off, where predicting no shift gives 0.29, though the three came out in the measured order. From the stack with no layer, which wasn't the check's zero, they were 0.20 V off. The measured values were interpolated or scaled from other doses, and the other elements and quantities are unchecked at this one. No measured shift was compared for Pr.", "limits": "There is no silicon channel, gate metal or fixed charge, and the layer was put at the interface by hand. The potentials have no explicit long-range electrostatics. PET-MAD's energies favour large dipoles more than r²SCAN's do, so it probably exaggerates differences between layers. The slab's free faces can set its gap. The melt's height is fixed by an assumed volume for each oxide, which the added thickness mostly repeats.", "note": "This is one small glass. Its step scatters from glass to glass by 0.6 to 1.2 V, depending on the layer, so only the mean of many is a prediction. A state's shares are as our DFT code divides it among the atoms, and another division would give other shares.", "caution": "Some of these results are doubtful; see the notes after them.", "zero_of_the_shifts": "The blank only adds HfO₂ to HfO₂, which should shift nothing, yet its vacuum step lies 0.41 ± 0.05 V from that of the stack with no layer, for an unknown cause. So the zero of these shifts is unsure by about that much, and those from the blank were mostly more negative than the measured ones.", "threshold_shift_of_all_cells_V": {"mean": -0.858, "standard_error": 0.08, "cells": 127, "mean_from_the_stack_with_no_layer": -0.445}, "r2SCAN": {"vacuum_step_hafnia_less_silica_eV": -0.502, "slab_gap_eV": 4.066, "highest_filled_state_shares": {"O": 0.94, "Si": 0.0, "Hf": 0.04, "Pr": 0.02}, "lowest_empty_state_shares": {"O": 0.52, "Si": 0.03, "Hf": 0.03, "Pr": 0.42}, "threshold_shift_V": -0.75, "largest_force_left_eV_per_angstrom": 0.537, "dopants": {"Pr": {"effective_coordination_number": 5.62, "oxygen_bond_angstrom": 2.437, "share_of_its_oxygens_on_Si": 0.46, "share_of_its_oxygens_on_Hf": 0.41}}, "Si_O_Si_bridges": 41, "oxygens_on_one_Si": 14, "O_O_bonds": 0}, "structure_from_the_learned_potentials": {"cell_angstrom": [10.5, 10.5, 31.0], "elements": "O O O O Si O O Si Si Si O O Si O O O O Si Si O O O O O Si Si O Si O O O O O Si Si Si O Si Si Si Si O O O O O O Si O O O O O O O O O O Si Si Si O O Si O O Si O O O Si O O O Hf O O Hf O O O Hf O O Hf O Hf Hf O O O O Hf Hf Hf O O O Hf Hf O O O O O O O Hf Hf Hf Hf O O Hf Hf O O O O Hf O O Hf Hf O Hf O Hf O O O Hf O O O O O O Hf O O O O O Pr O O O Pr O O O Pr O O O Pr O O Pr O Pr O O O Pr Pr Pr O Pr O Pr O Pr", "tags": "010010111110011101101110100110101000000001110010011010100001000001101110212112121222212221121112211222222211111112221111121121121212121222221211111111111111111111111111111111", "positions_angstrom": [[6.782, 2.084, 7.544], [9.167, 8.087, 11.007], [2.41, 1.189, 8.341], [6.141, 0.869, 5.304], [5.556, 5.65, 14.406], [6.708, 7.78, 6.572], [5.604, 6.246, 12.742], [9.358, 1.292, 11.913], [0.271, 4.544, 9.67], [6.087, 5.62, 11.28], [6.885, 4.239, 11.547], [4.824, 8.987, 5.425], [7.979, 6.825, 6.99], [9.96, 8.112, 14.315], [3.727, 3.36, 9.612], [0.995, 5.587, 10.656], [10.348, 5.186, 8.226], [2.687, 9.98, 10.751], [8.037, 7.782, 9.89], [9.706, 1.882, 7.946], [4.222, 9.46, 10.523], [8.37, 0.24, 12.713], [9.297, 4.168, 10.282], [5.014, 4.557, 7.741], [10.134, 7.788, 15.96], [10.426, 5.354, 6.61], [1.465, 5.712, 6.158], [8.551, 4.242, 11.693], [1.943, 9.243, 9.513], [2.702, 5.34, 8.436], [6.181, 1.542, 13.699], [10.083, 3.88, 6.054], [2.172, 9.277, 12.127], [9.359, 0.531, 8.78], [7.016, 2.098, 5.931], [4.957, 0.007, 6.032], [5.346, 5.989, 5.482], [6.513, 0.741, 8.401], [1.21, 9.049, 8.064], [5.143, 7.518, 6.092], [9.977, 2.309, 6.4], [7.266, 6.509, 10.635], [9.316, 0.972, 10.332], [2.305, 7.032, 13.977], [9.336, 6.486, 6.115], [7.905, 10.429, 8.419], [5.996, 9.764, 12.274], [2.366, 6.455, 7.309], [0.948, 1.643, 6.065], [4.816, 5.674, 10.276], [6.742, 8.791, 9.956], [7.331, 5.355, 7.18], [8.787, 2.77, 12.402], [8.602, 1.874, 5.591], [2.651, 1.125, 10.764], [1.222, 7.476, 7.854], [6.362, 3.542, 5.531], [3.753, 7.246, 6.955], [2.174, 0.802, 6.745], [2.5, 2.27, 9.586], [5.979, 4.816, 6.46], [10.334, 9.829, 8.339], [5.356, 10.391, 7.63], [4.13, 4.898, 9.057], [1.809, 9.721, 6.717], [7.137, 5.451, 14.661], [5.761, 9.854, 10.653], [3.577, 0.885, 5.924], [1.129, 3.139, 9.614], [6.041, 0.814, 9.964], [6.869, 0.158, 13.38], [8.545, 7.534, 8.31], [7.646, 5.613, 23.87], [5.946, 4.217, 21.856], [2.394, 6.732, 24.166], [0.715, 1.949, 20.03], [9.39, 1.748, 22.014], [9.396, 1.481, 24.167], [2.438, 1.762, 22.005], [7.644, 8.14, 23.677], [5.968, 5.596, 18.094], [4.144, 4.149, 25.266], [4.136, 2.892, 23.683], [5.895, 8.105, 25.629], [2.394, 1.484, 24.168], [0.384, 9.793, 20.414], [5.896, 6.731, 24.161], [4.144, 9.398, 25.264], [2.397, 5.298, 25.696], [3.888, 9.137, 16.507], [6.664, 2.176, 16.262], [0.642, 8.139, 23.68], [7.511, 8.176, 21.524], [2.332, 0.409, 20.314], [4.229, 2.988, 21.468], [5.898, 5.297, 25.69], [0.643, 2.89, 23.685], [8.009, 9.94, 20.751], [3.983, 8.232, 21.502], [5.896, 1.481, 24.166], [9.396, 2.854, 25.638], [2.392, 8.106, 25.636], [5.895, 0.045, 25.693], [2.396, 0.047, 25.694], [4.144, 0.366, 23.874], [7.644, 2.889, 23.682], [0.84, 6.925, 19.871], [2.407, 9.001, 17.715], [7.791, 3.275, 21.574], [0.708, 3.188, 21.641], [6.088, 0.43, 20.277], [2.422, 9.5, 21.843], [5.653, 9.371, 21.422], [0.645, 9.394, 25.265], [7.646, 9.394, 25.263], [9.396, 0.044, 25.694], [4.213, 1.384, 20.084], [9.594, 4.278, 21.482], [9.404, 0.839, 18.251], [9.451, 0.704, 20.199], [9.377, 7.405, 21.951], [7.646, 0.364, 23.876], [2.444, 5.694, 19.675], [5.901, 5.629, 20.356], [9.394, 8.102, 25.632], [0.758, 8.123, 21.532], [2.393, 6.912, 21.992], [7.647, 4.147, 25.262], [5.903, 1.699, 22.017], [9.394, 5.296, 25.692], [4.472, 4.166, 19.782], [0.646, 4.146, 25.269], [6.968, 9.556, 14.577], [5.894, 2.857, 25.634], [7.236, 7.233, 19.804], [0.646, 0.363, 23.875], [0.647, 5.611, 23.876], [2.394, 2.856, 25.639], [9.397, 6.73, 24.163], [4.136, 8.141, 23.68], [2.334, 4.272, 21.212], [4.144, 5.615, 23.875], [8.838, 3.94, 17.29], [2.871, 6.882, 17.81], [2.408, 5.522, 15.902], [0.794, 8.877, 16.417], [4.571, 4.407, 14.62], [1.23, 4.61, 18.488], [0.774, 0.089, 14.339], [7.558, 1.934, 19.995], [2.325, 3.167, 16.006], [3.03, 0.352, 14.465], [8.322, 3.298, 15.038], [0.098, 6.273, 16.282], [9.085, 5.426, 12.667], [5.021, 6.921, 15.261], [7.97, 7.46, 13.333], [8.737, 8.091, 16.741], [3.362, 9.181, 19.562], [6.568, 3.398, 18.174], [5.878, 6.921, 22.052], [7.95, 10.471, 16.763], [4.243, 6.822, 20.019], [9.742, 1.48, 15.523], [1.992, 0.436, 18.214], [3.895, 8.712, 14.069], [4.318, 2.087, 15.175], [0.666, 2.396, 17.538], [0.319, 1.132, 12.48], [5.436, 7.709, 17.787], [7.624, 4.563, 19.926], [9.441, 5.763, 18.61], [6.294, 10.172, 18.413], [0.842, 7.202, 12.116]]}, "structure_after_r2SCAN": {"cell_angstrom": [10.5, 10.5, 31.0], "elements": "O O O O Si O O Si Si Si O O Si O O O O Si Si O O O O O Si Si O Si O O O O O Si Si Si O Si Si Si Si O O O O O O Si O O O O O O O O O O Si Si Si O O Si O O Si O O O Si O O O Hf O O Hf O O O Hf O O Hf O Hf Hf O O O O Hf Hf Hf O O O Hf Hf O O O O O O O Hf Hf Hf Hf O O Hf Hf O O O O Hf O O Hf Hf O Hf O Hf O O O Hf O O O O O O Hf O O O O O Pr O O O Pr O O O Pr O O O Pr O O Pr O Pr O O O Pr Pr Pr O Pr O Pr O Pr", "tags": "010010111110011101101110100110101000000001110010011010100001000001101110212112121222212221121112211222222211111112221111121121121212121222221211111111111111111111111111111111", "positions_angstrom": [[6.782, 2.084, 7.544], [9.019, 8.236, 10.951], [2.41, 1.189, 8.341], [6.141, 0.869, 5.304], [5.746, 5.76, 14.316], [6.708, 7.78, 6.572], [5.69, 6.382, 12.663], [9.413, 1.432, 11.848], [0.283, 4.53, 9.653], [6.104, 5.676, 11.23], [6.886, 4.298, 11.52], [4.824, 8.987, 5.425], [7.979, 6.825, 6.99], [10.123, 8.275, 14.025], [3.737, 3.366, 9.615], [1.029, 5.554, 10.615], [10.348, 5.186, 8.226], [2.673, 10.006, 10.748], [7.957, 7.819, 9.819], [9.706, 1.882, 7.946], [4.231, 9.467, 10.922], [8.55, 0.376, 12.782], [9.284, 4.149, 10.195], [5.014, 4.557, 7.741], [10.469, 7.942, 15.625], [10.426, 5.354, 6.61], [1.465, 5.712, 6.158], [8.551, 4.32, 11.598], [2.114, 9.272, 9.411], [2.702, 5.34, 8.436], [5.962, 1.282, 13.294], [10.083, 3.88, 6.054], [1.94, 9.328, 12.021], [9.359, 0.531, 8.78], [7.016, 2.098, 5.931], [4.957, 0.007, 6.032], [5.346, 5.989, 5.482], [6.513, 0.741, 8.401], [1.21, 9.049, 8.064], [5.143, 7.518, 6.092], [9.977, 2.309, 6.4], [7.305, 6.482, 10.529], [9.226, 0.996, 10.31], [2.512, 7.032, 13.718], [9.336, 6.486, 6.115], [7.905, 10.429, 8.419], [6.432, 9.472, 12.104], [2.366, 6.455, 7.309], [0.948, 1.643, 6.065], [4.814, 5.71, 10.251], [6.536, 8.669, 9.696], [7.331, 5.355, 7.18], [8.753, 2.862, 12.337], [8.602, 1.874, 5.591], [2.718, 1.135, 10.733], [1.222, 7.476, 7.854], [6.362, 3.542, 5.531], [3.753, 7.246, 6.955], [2.174, 0.802, 6.745], [2.51, 2.28, 9.576], [5.979, 4.816, 6.46], [10.334, 9.829, 8.339], [5.356, 10.391, 7.63], [4.13, 4.898, 9.057], [1.809, 9.721, 6.717], [7.338, 5.669, 14.527], [5.788, 9.755, 10.615], [3.577, 0.885, 5.924], [1.132, 3.126, 9.568], [6.005, 0.738, 9.96], [6.992, 0.094, 13.236], [8.545, 7.534, 8.31], [8.081, 5.824, 23.422], [6.396, 4.437, 21.467], [2.829, 6.943, 23.718], [1.13, 2.164, 19.62], [9.812, 1.967, 21.592], [9.831, 1.691, 23.72], [2.873, 1.982, 21.563], [8.079, 8.35, 23.23], [6.63, 5.836, 17.676], [4.579, 4.359, 24.818], [4.571, 3.103, 23.235], [6.329, 8.316, 25.181], [2.829, 1.694, 23.72], [0.8, 10.0, 20.0], [6.331, 6.942, 23.713], [4.578, 9.608, 24.816], [2.832, 5.509, 25.248], [4.253, 9.426, 16.108], [7.083, 2.304, 15.808], [1.076, 8.349, 23.232], [7.924, 8.395, 21.109], [2.754, 0.618, 19.894], [4.715, 3.17, 21.008], [6.332, 5.508, 25.242], [1.077, 3.1, 23.237], [8.421, 10.162, 20.378], [4.401, 8.403, 21.042], [6.33, 1.692, 23.718], [9.83, 3.064, 25.19], [2.827, 8.316, 25.188], [6.329, 0.256, 25.245], [2.83, 0.258, 25.246], [4.579, 0.577, 23.426], [8.079, 3.1, 23.234], [1.077, 7.146, 19.403], [2.763, 9.261, 17.285], [8.263, 3.5, 21.162], [1.203, 3.427, 21.197], [6.517, 0.614, 19.853], [2.866, 9.699, 21.4], [6.057, 9.552, 20.966], [1.079, 9.605, 24.817], [8.08, 9.604, 24.815], [9.83, 0.254, 25.246], [4.635, 1.522, 19.664], [10.074, 4.483, 21.151], [9.782, 1.015, 17.891], [9.878, 0.903, 19.814], [9.789, 7.621, 21.533], [8.08, 0.575, 23.428], [2.724, 6.024, 19.207], [6.381, 5.802, 19.919], [9.829, 8.313, 25.184], [1.145, 8.334, 21.09], [2.778, 7.113, 21.483], [8.081, 4.358, 24.815], [6.321, 1.884, 21.586], [9.828, 5.507, 25.244], [5.197, 4.167, 19.283], [1.08, 4.356, 24.821], [7.134, 9.544, 14.474], [6.328, 3.067, 25.186], [7.708, 7.46, 19.381], [1.08, 0.573, 23.427], [1.082, 5.822, 23.428], [2.828, 3.067, 25.192], [9.831, 6.941, 23.715], [4.571, 8.352, 23.232], [2.843, 4.478, 20.667], [4.578, 5.826, 23.427], [9.287, 4.137, 16.965], [3.222, 7.164, 17.427], [2.735, 5.584, 15.664], [1.16, 9.033, 15.978], [4.849, 4.454, 14.516], [1.824, 4.81, 17.954], [0.956, 0.239, 14.015], [7.963, 2.154, 19.576], [2.554, 3.237, 15.589], [3.171, 0.404, 14.118], [8.758, 3.583, 14.804], [0.418, 6.419, 15.889], [9.182, 5.477, 12.544], [5.098, 7.013, 15.139], [8.029, 7.608, 13.142], [9.152, 8.247, 16.547], [3.76, 9.324, 19.112], [7.038, 3.571, 17.79], [6.305, 7.124, 21.6], [8.319, 10.677, 16.403], [4.67, 6.93, 19.564], [10.079, 1.691, 15.257], [2.376, 0.673, 17.803], [4.044, 8.765, 13.775], [4.514, 2.08, 14.943], [0.966, 2.634, 17.185], [0.431, 1.44, 12.222], [5.709, 7.939, 17.453], [8.136, 4.793, 19.559], [9.513, 6.199, 18.129], [6.676, 10.31, 18.018], [0.886, 7.157, 12.134]]}, "notes_on_the_results": {"known_limit": "Where our DFT code holds a lanthanide's 4f shell in the core, it uses pslibrary's PAW files with an added f projector. That projector was set by agreement with VASP, so a repeat in VASP isn't wholly independent. "}, "run_times": ["melt and quench of 2 cells with the learned potential PET-MAD, 64 runs (174 atoms): 2,315 to 6,805 s each on 4 vCPUs (AMD EPYC, Intel Xeon).", "r²SCAN relaxation in our DFT code, 128 runs (174 atoms): 188 to 1,014 s each on 16 vCPUs (AMD EPYC, Intel Xeon).", "HSE06 single point in our DFT code, 4 runs (174 atoms): 614 to 946 s each on 16 vCPUs (AMD EPYC, Intel Xeon)."]}